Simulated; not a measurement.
{"formula": "K3LiSiO4", "space_group": "P2_1/c", "property": "electric field gradients and quadrupole couplings", "method": {"name": "r²SCAN", "program": "dft", "known_error": "In our tests on 74 crystals, 83 quadrupole couplings of various elements lay typically 10% from the measured ones, and within 25% four times in five, though small ones can be far off."}, "notes": ["The gradients are for atoms at rest. Vzz is the tensor's principal value of largest size. A coupling is the size of eQVzz/h, for the isotope's tabulated quadrupole moment Q (Stone, IAEA, INDC(NDS)-0833, 2021). A site's number counts its element's sites in the structure's order.", "The remaining notes are on the crystal's structure and ground state.", "The gap in r²SCAN is typically 20 to 30% too narrow, by our tests."], "caution": "Some of these results are doubtful; see the notes after them.", "values": {"sites": {"K1": {"Vzz_1e21_V_per_m2": 2.21, "asymmetry": 0.18, "isotope": "39K", "quadrupole_coupling_size_MHz": 3.23, "highest_NQR_line_MHz": 1.62}, "K2": {"Vzz_1e21_V_per_m2": -3.01, "asymmetry": 0.84, "isotope": "39K", "quadrupole_coupling_size_MHz": 4.39, "highest_NQR_line_MHz": 2.44}, "K3": {"Vzz_1e21_V_per_m2": -1.92, "asymmetry": 0.29, "isotope": "39K", "quadrupole_coupling_size_MHz": 2.8, "highest_NQR_line_MHz": 1.42}, "K4": {"Vzz_1e21_V_per_m2": 1.74, "asymmetry": 0.96, "isotope": "39K", "quadrupole_coupling_size_MHz": 2.53, "highest_NQR_line_MHz": 1.45}, "K5": {"Vzz_1e21_V_per_m2": -2.41, "asymmetry": 0.99, "isotope": "39K", "quadrupole_coupling_size_MHz": 3.51, "highest_NQR_line_MHz": 2.02}, "K6": {"Vzz_1e21_V_per_m2": 3.09, "asymmetry": 0.47, "isotope": "39K", "quadrupole_coupling_size_MHz": 4.5, "highest_NQR_line_MHz": 2.33}, "Li1": {"Vzz_1e21_V_per_m2": -0.129, "asymmetry": 0.23, "Vzz_axis": "at 42° to its shortest bond (to O)", "isotope": "7Li", "quadrupole_coupling_size_MHz": 0.125, "highest_NQR_line_MHz": 0.063}, "Li2": {"Vzz_1e21_V_per_m2": -0.137, "asymmetry": 0.01, "Vzz_axis": "at 38° to its shortest bond (to O)", "isotope": "7Li", "quadrupole_coupling_size_MHz": 0.132, "highest_NQR_line_MHz": 0.066}, "Si1": {"Vzz_1e21_V_per_m2": -1.27, "asymmetry": 0.33}, "Si2": {"Vzz_1e21_V_per_m2": -1.35, "asymmetry": 0.29}, "O1": {"Vzz_1e21_V_per_m2": 4.02, "asymmetry": 0.27, "isotope": "17O", "quadrupole_coupling_size_MHz": 2.49, "highest_NQR_line_MHz": 0.736}, "O2": {"Vzz_1e21_V_per_m2": 3.81, "asymmetry": 0.48, "isotope": "17O", "quadrupole_coupling_size_MHz": 2.36, "highest_NQR_line_MHz": 0.68}, "O3": {"Vzz_1e21_V_per_m2": 3.91, "asymmetry": 0.37, "isotope": "17O", "quadrupole_coupling_size_MHz": 2.42, "highest_NQR_line_MHz": 0.707}, "O4": {"Vzz_1e21_V_per_m2": 4.12, "asymmetry": 0.35, "isotope": "17O", "quadrupole_coupling_size_MHz": 2.55, "highest_NQR_line_MHz": 0.747}, "O5": {"Vzz_1e21_V_per_m2": 4.13, "asymmetry": 0.42, "isotope": "17O", "quadrupole_coupling_size_MHz": 2.56, "highest_NQR_line_MHz": 0.744}, "O6": {"Vzz_1e21_V_per_m2": 3.84, "asymmetry": 0.5, "isotope": "17O", "quadrupole_coupling_size_MHz": 2.38, "highest_NQR_line_MHz": 0.682}, "O7": {"Vzz_1e21_V_per_m2": 3.92, "asymmetry": 0.4, "isotope": "17O", "quadrupole_coupling_size_MHz": 2.43, "highest_NQR_line_MHz": 0.707}, "O8": {"Vzz_1e21_V_per_m2": 4.02, "asymmetry": 0.33, "isotope": "17O", "quadrupole_coupling_size_MHz": 2.49, "highest_NQR_line_MHz": 0.732}}}, "structure": {"cell": {"a": 11.273, "b": 9.67, "c": 11.771, "beta": 121.46}, "sites": [["K", "4e", 0.1433, 0.0807, 0.1088], ["K", "4e", 0.1617, 0.0905, 0.591], ["K", "4e", 0.1879, 0.7417, 0.5298], ["K", "4e", 0.3106, 0.7319, 0.8407], ["K", "4e", 0.3471, 0.0873, 0.458], ["K", "4e", 0.3544, 0.0825, 0.9399], ["Li", "4e", 0.0139, 0.1346, 0.2834], ["Li", "4e", 0.4829, 0.1217, 0.7638], ["Si", "4e", 0.0242, 0.1123, 0.7833], ["Si", "4e", 0.4806, 0.1253, 0.2662], ["O", "4e", 0.0439, 0.7038, 0.6465], ["O", "4e", 0.0954, 0.5451, 0.8614], ["O", "4e", 0.1103, 0.5228, 0.3738], ["O", "4e", 0.1232, 0.2219, 0.7632], ["O", "4e", 0.3783, 0.2282, 0.1416], ["O", "4e", 0.3966, 0.5578, 0.2542], ["O", "4e", 0.3993, 0.5105, 0.7768], ["O", "4e", 0.4563, 0.7249, 0.101]], "relaxed_in": "r²SCAN", "starting_structure": "a measured one from the Crystallography Open Database"}, "ground_state": {"method": "r²SCAN", "program": "dft", "energy_above_hull_meV_per_atom": 0, "magnetic_order": "none"}, "notes_on_the_results": {"notes": ["Where the asymmetry is near 1, Vzz's sign and axis say little."]}, "run_times": {"this_property": ["r²SCAN single point with electric field gradients (72 atoms, 32 k-points): 31 s on 16 vCPUs (AMD EPYC)."]}}